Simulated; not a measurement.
{"formula": "Hf2ZrSe", "space_group": "Cmcm", "property": "orbital make-up of the electronic states", "method": {"name": "r²SCAN, with Löwdin's projections of the states", "program": "our DFT code", "known_error": "In our tests on 61 crystals, our DFT code and VASP agreed within 0.05 eV on a centre and 1 point on a share nine times in ten, but another choice of orbitals often changes a share by 10 to 60% of itself, and typically moves a centre by 0.1 eV, or by 0.3 for an early metal's d and 0.7 for a metal's p."}, "notes": ["Our DFT code projects the states on free atoms' orbitals, made orthogonal by Löwdin's method, and our own script averages over energy, so counts and shares are approximate.", "A shell's centre is the mean energy of the middle 80% of its filled states, over all its element's atoms, and its marks are the means around their 10% and 90% points. Its count includes its share of the bonds, so a formally empty shell has one too.", "Energies are from the Fermi level, and states are counted down to −17 eV. A shell may have gaps between its marks, so its centre is a mean and needn't be a level. Weight in a distant band can pull a mark far out, and the centre too.", "Densities of states are of both spins, and are converged to about 5%, except beside narrow peaks and in dips. Those at the Fermi level are averaged over about 0.1 eV, so beside a steep edge they take in its tail.", "The rest of the states lies in shells that aren't named, such as most elements' outer s, or in no orbital, as between the atoms. Most metals' empty p shells aren't projected on, so their neighbours' counts and shares take in part of that weight.", "These states are calculated without spin–orbit coupling, which would split Hf 5d and Se 4p."], "values": {"filled_shells": {"Hf 5d": {"electrons_per_atom": 3.2, "centre_eV": -2.08, "lower_mark_eV": -6.7, "upper_mark_eV": -0.5}, "Zr 4d": {"electrons_per_atom": 3.1, "centre_eV": -1.87, "lower_mark_eV": -5.4, "upper_mark_eV": -0.5}, "Se 4p": {"electrons_per_atom": 4.3, "centre_eV": -6.12, "lower_mark_eV": -7.2, "upper_mark_eV": -3.8}}, "states_at_the_fermi_level_per_eV_per_atom": 0.48, "mean_states_per_eV_per_atom_in_ranges_from_the_fermi_level": {"−1.5 to 0 eV": 0.77, "−0.3 to 0 eV": 0.43, "0 to 0.3 eV": 0.64, "0 to 1.5 eV": 0.7}, "shares_at_the_fermi_level_percent": {"Hf 5d": 58, "Zr 4d": 32, "Se 4p": 2, "the rest": 9}, "states_at_the_fermi_level_per_eV_per_atom_of_its_element": {"Hf 5d": 0.55, "Zr 4d": 0.61, "Se 4p": 0.032}}, "structure": {"cell": {"a": 3.649, "b": 10.263, "c": 8.649}, "sites": [["Hf", "8f", 0, 0.136, 0.0412], ["Zr", "4c", 0, 0.4428, 0.25], ["Se", "4c", 0, 0.7276, 0.25]], "relaxed_in": "r²SCAN", "starting_structure": "a calculated one from the Alexandria database"}, "ground_state": {"method": "r²SCAN", "program": "our DFT code", "energy_above_hull_meV_per_atom": 80, "magnetic_order": "none"}, "notes_on_the_results": {"notes": ["Within 1.5 eV of the Fermi level the density of states, per eV and atom and averaged over about 0.1 eV, is highest (1.48) at the lower end of that range. Within 1.5 eV of the Fermi level it is lowest (0.43) at −0.20 eV."]}, "run_times": {"this_property": ["Our DFT code, r²SCAN single point with density of states (8 atoms, 400 k-points, 2,888-point k-mesh for the density of states): 65 s on 16 vCPUs (Intel Xeon)."]}}